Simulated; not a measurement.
{"formula": "Ho3Ag4Sn4", "space_group": "Immm", "property": "surface energy and work function", "of": {"face": "(0 0 1)", "terminations": ["half a plane of Ho, with 2 Ag at 0.66 Å beneath it as cut", "half a plane of Ho, with HoSn2 at 1.95 Å beneath it as cut"]}, "method": {"name": "r²SCAN on a slab", "program": "our DFT code", "known_error": "In our r²SCAN tests, work functions were 0.2 eV too low on average and up to 0.7 (37 faces of 16 crystals), and five elements' mean surface energies within 21% of measurement; compounds' are untested."}, "notes": ["The surface stress is rough: in our test on one face of a metal, it went from 0.8 to 1.9 N/m with the mesh and the thickness.", "The cut leaves half of one plane on each side, and a face that ends in a whole plane can have very different values.", "The cut breaks 12.0 Ho–Sn (3.25 to 3.32 Å), 9.0 Ho–Ag (3.23 to 3.36 Å), 6.0 Ag–Sn (2.72 Å) and 1.5 Ho–Ho (3.90 Å) bonds per nm², for the two new faces together.", "The slab's two sides differ, so its energy and stress are their means, and any pair of numbers is in the order of the terminations.", "The slab is bare and stoichiometric. A learned potential (PET-OMat) chose its cut and starting positions, from which r²SCAN relaxed it, with its middle held. A reconstruction may have been missed, and no other thickness was tried.", "The values leave out spin–orbit coupling.", "The remaining notes are on the crystal's structure and ground state.", "Ho is calculated as trivalent, with its 4f electrons held in the core, so their moment and levels are left out. Its PAW file is pslibrary's, regenerated with an added f projector that was set by agreement with VASP.", "r²SCAN puts grey tin, the reference for Sn, about 0.1 eV per atom too far below white tin, the metal (against the real difference in Mehl et al., arXiv:2010.07168). So a metal's formation energy can be about 0.1 eV too high for each Sn atom, as our fit to measured intermetallics also finds, with a wide scatter. That changes its energy above the hull only where elemental Sn is a competing phase.", "The ground state's values with spin–orbit coupling are our DFT code's without it, plus the changes that VASP finds in r²SCAN, since our DFT code can't add it with our PAW files that hold 4f electrons in the core."], "caution": "Some of these results are doubtful; see the notes after them.", "values": {"mean_surface_energy_J_per_m2": 1.13, "work_function_eV": [3.69, 3.0], "mean_tensile_surface_stress_averaged_over_directions_N_per_m": 0.6, "outer_atoms_move_out_from_slab_middle_A": [{"Ho": -0.3}, {"Ho": -0.52}]}, "structure": {"cell": {"a": 4.536, "b": 7.322, "c": 15.165}, "sites": [["Ho", "2a", 0, 0, 0], ["Ho", "4j", 0.5, 0, 0.3715], ["Ag", "8l", 0, 0.3013, 0.3281], ["Sn", "4h", 0, 0.1958, 0.5], ["Sn", "4i", 0, 0, 0.2142]], "relaxed_in": "r²SCAN", "starting_structure": "a calculated one from the Materials Project", "slab": {"atoms": 44, "thickness_A": 15.2, "surface_cell": {"a": 7.32, "b": 9.07, "gamma": 90.0}}}, "ground_state": {"method": "r²SCAN", "program": "our DFT code", "energy_above_hull_meV_per_atom": 17, "magnetic_order_without_4f_moments": "none"}, "notes_on_the_results": {"notes": ["Relaxing moves Sn atoms by up to 1.4 Å, so the values are of a face that has rearranged, and may no longer end as it was cut.", "Another cut of this face gives 1.17 J/m², as the mean of its two sides."]}, "run_times": {"this_property": ["The learned potential PET-OMat, first guess at the structure, which DFT may not use (11 atoms): 14 s on 4 vCPUs (AMD EPYC).", "The learned potential PET-OMat, screening and relaxations of candidate slabs, 3 runs (at most 112 atoms): from 56 s (1 face) to 6.6 min (13 faces) on 16 vCPUs (AMD EPYC), summing to 9.3 min.", "Our DFT code, r²SCAN relaxation in a fixed cell, 4 runs (cell with vacuum): from 46 s (22 atoms, 40 k-points, 7 steps) to 2.2 min (44 atoms, 20 k-points, 8 steps) on 16 vCPUs (AMD EPYC), summing to 6.1 min.", "Our DFT code, r²SCAN single point, 8 runs: from 48 s (11 atoms, 864 k-points) to 95 s (44 atoms, 35 k-points, cell with vacuum) on 16 vCPUs (AMD EPYC), summing to 9.1 min.", "Together these used 6.5 vCPU-hours.", "These runs were for 4 cuts of its faces together."]}}